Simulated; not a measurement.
{"formula": "La2Bi4O9", "space_group": "P-3c1", "property": "spin–orbit splittings at the band edges", "method": {"name": "r²SCAN with spin–orbit coupling", "program": "dft", "known_error": "In our tests on 11 semiconductors with no atom heavier than tellurium, r²SCAN's split-off energies were typically 5% under the measured ones (in Carrier and Wei, arXiv:cond-mat/0403409), while its gaps are usually too narrow, and its spin splittings have had only one test against measurement (Sakano et al., arXiv:1205.3005)."}, "notes": ["The bands, and so the gap, were made self-consistent with spin–orbit coupling, with no atom moved.", "The crystal has an inversion, which with time reversal keeps every level twofold, so no band's spins are split.", "The remaining notes are on the crystal's structure and ground state.", "With spin–orbit coupling a gap in r²SCAN is usually too narrow, so it needn't be nearer the real one than the gap without."], "caution": "The crystal's structure or ground state is in some doubt; see the notes after the results.", "structure": {"cell": {"a": 6.259, "c": 14.813}, "sites": [["La", "4c", 0, 0, 0.1339], ["Bi", "4d", "1/3", "2/3", 0.0263], ["Bi", "4d", "1/3", "2/3", 0.3062], ["O", "6f", 0.2822, 0, 0.25], ["O", "12g", 0.0901, 0.3944, 0.9251]], "relaxed_in": "r²SCAN", "starting_structure": "a calculated one from the Alexandria database"}, "values": {"r²SCAN_gap_without_the_coupling_eV": 2.47, "r²SCAN_gap_with_the_coupling_eV": 2.13, "valence_top_at": "Γ", "conduction_bottom_at": "M", "valence_spin_splitting_meV": 0, "valence_spin_splitting_coefficient_α_eV_Å": 0, "conduction_spin_splitting_meV": 0, "conduction_spin_splitting_coefficient_α_eV_Å": 0}, "ground_state": {"method": "r²SCAN", "program": "dft", "energy_above_hull_meV_per_atom": 111, "magnetic_order": "none"}, "notes_on_the_results": {"notes": ["Without the coupling, neither edge is a threefold level that lies clear of the other bands, so no split-off energy is given.", "The remaining notes are on the crystal's structure and ground state.", "Another structure of this formula, one from the Materials Project in space group C2, lies 53 meV per atom below the crystal.", "The ground state's band edges weren't searched for again with spin–orbit coupling, so its gap with that may be too wide.", "Without spin–orbit coupling, a wide gap in r²SCAN of an oxide of Bi is typically within about 10% of the measured edge of absorption."]}, "run_times": {"this_property": ["r²SCAN+SOC single point with band energies (30 atoms, 36 k-points, with a search for the band edges over many further k-points): 28 s on 16 vCPUs (AMD EPYC)."]}}